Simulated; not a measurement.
{"formula": "Sr8Ca2Ag", "space_group": "Immm", "property": "plasma frequency and Fermi velocity", "method": {"name": "r²SCAN", "program": "The DFT code and BoltzTraP2 26.3.1", "known_error": "In our tests on 28 metals, its plasma frequencies missed the measured ones by 13% in the median and were mostly too high, most of all in the magnets Fe and FeSn, at 1.7 and 2.6 times the measured."}, "notes": ["BoltzTraP2 interpolated the bands from 6132 irreducible k-points. The sums over the Fermi surface are at 300 K, without spin–orbit coupling. The plasma frequency is Drude's, unscreened. All electrons are taken to have one mean free path λ, which isn't calculated. Correlations that make electrons heavier are left out.", "These are the figures of the magnetic order that is given, and can change much with that order."], "caution": "The crystal's structure or ground state is in some doubt; see the notes after the results.", "structure": {"cell": {"a": 6.66, "b": 8.255, "c": 19.759}, "sites": [["Sr", "4g", 0, 0.2413, 0], ["Sr", "4i", 0, 0, 0.1931], ["Sr", "8l", 0, 0.2466, 0.3803], ["Ca", "4j", 0.5, 0, 0.31], ["Ag", "2b", 0, 0.5, 0.5]], "relaxed_in": "r²SCAN", "starting_structure": "a calculated one from the Alexandria database"}, "values": {"plasma_frequency_eV": 1.58, "rms_fermi_velocity_1e5_m_per_s": 2.55, "resistivity_times_mean_free_path_1e-16_ohm_m2": 56.6, "lowest_plasma_frequency_eV": 1.15, "highest_plasma_frequency_eV": 1.92, "resistivity_times_mean_free_path_along_best_axis_1e-16_ohm_m2": 41.0, "resistivity_times_mean_free_path_along_worst_axis_1e-16_ohm_m2": 102, "spin_polarisation_of_current_percent": -13}, "ground_state": {"method": "r²SCAN", "program": "dft", "energy_above_hull_meV_per_atom": 54, "magnetic_order": "ferromagnetic", "kind_of_order_is_decided_in_this_method": false}, "notes_on_the_results": {"notes": ["The plasma frequency is 1.92 eV along a, 1.57 along b and 1.15 along c, with a root mean square of 1.58.", "The resistivity times λ is 41.0 × 10⁻¹⁶ Ω m² along a, 53.4 along b and 102 along c, with a harmonic mean of 56.6.", "The mean plasma frequency is 1.04 eV for the majority spin and 1.19 eV for the minority spin, which add in squares. In these sums the two spins have 0.40 and 0.32 states per eV and atom, with root-mean-square velocities of 2.26 and 2.88 × 10⁵ m/s. With one relaxation time, the current's spin polarisation is 13%, in favour of the minority spin.", "The remaining notes are on the crystal's structure and ground state.", "The crystal's relaxation began in space group C2/m with 11 atoms in the primitive cell, and ended within 0.03 Å of the higher symmetry of space group Immm.", "The magnetic order is undecided, since a rougher run with opposed spins, which are slight within the atomic spheres, ended near or below parallel spins and wasn't followed up. DFT often gives a metal weak moments that the real one lacks, so this one's may not be real."]}, "run_times": {"this_property": ["r²SCAN single point with band energies, 19 runs (11 atoms, 200 k-points, spin-polarised): from 76 s (bands at 43 k-points) to 2.9 min (bands at 876 k-points) on 16 vCPUs (AMD EPYC), summing to 38 min.", "BoltzTraP2, band interpolation and Boltzmann transport, 5 runs (11 atoms, 20 bands): from 3 s (43 irreducible k-points) to 28 s (2,118 irreducible k-points) on 4 vCPUs, summing to 46 s.", "BoltzTraP2, band interpolation and Boltzmann transport (11 atoms, 20 bands, 6,132 irreducible k-points): 97 s on 32 vCPUs (AMD EPYC).", "Together these used 11 vCPU-hours."]}}